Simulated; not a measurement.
{"formula": "SrRh2SnSb", "space_group": "P4/nmm", "property": "relaxed structure and formation energy", "method": {"name": "r²SCAN", "program": "dft", "known_error": "On compounds other than oxides and halides in our tests, it missed measured formation enthalpies by 0.06 eV per atom and volumes by 1.6% on average. Its competing phases and elements may have used any of our builds. Put on one zero, their energies agreed within 0.13 meV per atom in nine of ten, but about one magnetic run in fifty ended in another state."}, "notes": ["A learned potential took the relaxation's first steps, and DFT finished it. No distortion of lower symmetry was looked for, except any that an order of spins or orbitals brings, so the crystal may be unstable against one.", "The values with spin–orbit coupling rest on a further run, with no atom moved and the spins started along c. All the others leave it out.", "The hull is built from a list of measured and predicted phases of these elements, in the same method. Most of those were relaxed by a learned potential and then loosely by DFT, which in a few left the potential's cell as it was.", "In our tests the cohesive energies of 22 transition metals missed by 0.4 eV per atom on average, and a compound carries its elements' errors in proportion.", "The states at the Fermi level are averaged over about 0.1 eV.", "A label such as Rh1 counts that element's sites, in the structure's order.", "The formation energy is relative to fcc Sr (ferromagnetic in r²SCAN, unlike the real metal; the moments lower that metal by about 8 meV per Sr atom), fcc Rh, grey Sn and rhombohedral Sb.", "Our list of phases has no other structure of this formula, so none was compared.", "r²SCAN puts grey tin, the reference for Sn, about 0.1 eV per atom too far below white tin, the metal (against the real difference in Mehl et al., arXiv:2010.07168). So a metal's formation energy can be about 0.1 eV too high for each Sn atom, as our fit to measured intermetallics also finds, with a wide scatter. That changes its energy above the hull only where elemental Sn is a competing phase."], "caution": "Some of these results are doubtful; see the notes after them.", "values": {"formation_energy_eV_per_atom": -0.749, "energy_above_hull_meV_per_atom": 0, "cohesive_energy_eV_per_atom": 4.45, "band_gap_eV": 0.0, "states_at_fermi_level_per_eV_per_atom": 0.72, "unenhanced_sommerfeld_coefficient_mJ_per_K2_per_mol_of_atoms": 1.69, "density_g_per_cm3": 8.06, "volume_Å3_per_atom": 21.99, "magnetic_order": "antiferromagnetic", "kind_of_order_is_decided_in_this_method": false, "net_moment_μB_per_formula_unit": 0.0, "formation_energy_with_spin_orbit_eV_per_atom": -0.744, "band_gap_with_spin_orbit_eV": 0.0, "states_at_fermi_level_with_spin_orbit_per_eV_per_atom": 0.72, "dimensions_of_bonding": 3, "is_polar": false, "nearest_neighbours_Å": {"Rh–Sb": 2.62, "Rh–Sn": 2.67, "Sr–Rh": 3.43}, "neighbours": {"Sr": "8 Rh (4 at 3.43 and 4 at 3.52 Å), 4 Sb at 3.43 Å and 4 Sn at 3.55 Å [1 more Sb at 4.10 Å]", "Rh1": "4 Sb at 2.64 Å, 4 Rh at 3.17 Å and 4 Sr at 3.52 Å", "Rh2": "1 Sb at 2.62 Å, 4 Sn at 2.67 Å and 4 Sr at 3.43 Å", "Sn": "4 Rh at 2.67 Å, 4 Sn at 3.17 Å and 4 Sr at 3.55 Å [distorted cuboctahedron]", "Sb": "5 Rh (1 at 2.62 and 4 at 2.64 Å) and 4 Sr at 3.43 Å [1 more Sr at 4.10 Å]"}, "lowest_mixture_of_other_formulas": [{"formula": "Sr2Rh4SnSb3", "space_group": "P-4m2", "share_of_atoms": 0.667, "formation_energy_eV_per_atom": -0.772, "structure_is_from": "Alexandria"}, {"formula": "SrRh2Sn2", "space_group": "P4/nmm", "share_of_atoms": 0.333, "formation_energy_eV_per_atom": -0.679, "structure_is_from": "OQMD"}], "energy_above_that_mixture_meV_per_atom": -8}, "structure": {"origin_choice": 2, "cell": {"a": 4.489, "c": 10.916}, "sites": [["Sr", "2c", 0.25, 0.25, 0.2479], ["Rh", "2a", 0.75, 0.25, 0], ["Rh", "2c", 0.25, 0.25, 0.6326], ["Sn", "2b", 0.75, 0.25, 0.5], ["Sb", "2c", 0.25, 0.25, 0.8723]], "relaxed_in": "r²SCAN", "before_relaxation": {"source": "a calculated one from the Open Quantum Materials Database", "space_group": "P4/nmm", "origin_choice": 2, "cell": {"a": 4.533, "c": 10.938}, "sites": [["Sr", "2c", 0.25, 0.25, 0.2467], ["Rh", "2a", 0.75, 0.25, 0], ["Rh", "2c", 0.25, 0.25, 0.6332], ["Sn", "2b", 0.75, 0.25, 0.5], ["Sb", "2c", 0.25, 0.25, 0.8725]]}}, "notes_on_the_results": {"notes": ["The relaxed crystal is itself among the listed phases, one from OQMD.", "The magnetic order is undecided, since the lowest states are too close to rank with confidence. DFT often gives a metal weak moments that the real one lacks, so this one's may not be real."]}, "run_times": {"relaxation_and_ground_state": ["The learned potential PET-MAD, first guess at the structure, which DFT may not use (10 atoms): 13 s on 4 vCPUs (AMD EPYC).", "r²SCAN single point, 8 runs (10 atoms): from 11 s (196 k-points, light settings) to 55 s (196 k-points, spin-polarised, light settings) on 4 vCPUs (AMD EPYC), summing to 3.4 min.", "r²SCAN single point, 8 runs (spin-polarised): from 15 s (10 atoms, 512 k-points) to 59 s (20 atoms, 128 k-points, light settings) on 16 vCPUs (AMD EPYC), summing to 4.0 min.", "r²SCAN relaxation, 5 runs (spin-polarised): from 17 s (10 atoms, 196 k-points, 5 steps) to 60 s (20 atoms, 256 k-points, 4 steps) on 16 vCPUs (AMD EPYC), summing to 3.0 min.", "r²SCAN single point with band energies (20 atoms, 256 k-points, bands at 75 k-points, spin-polarised): 58 s on 16 vCPUs (AMD EPYC).", "r²SCAN single point with density of states (20 atoms, 50 k-points, 400-point k-mesh for the density of states, spin-polarised): 26 s on 16 vCPUs (AMD EPYC).", "r²SCAN+SOC single point with density of states (20 atoms, 50 k-points, 400-point k-mesh for the density of states): 1.9 min on 16 vCPUs (AMD EPYC).", "Together these used 3.0 vCPU-hours."]}}